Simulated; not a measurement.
{"formula": "LiAg5Br6", "space_group": "P3m1", "property": "relaxed structure and formation energy", "method": {"name": "r²SCAN+rVV10", "program": "dft", "known_error": "On layered crystals in our tests, it missed measured formation enthalpies by 0.08 eV per atom and volumes by 1.9% on average. Its competing phases and elements may have used any of our builds. Put on one zero, their energies agreed within 0.13 meV per atom in nine of ten, but about one magnetic run in fifty ended in another state."}, "notes": ["DFT took every step of the relaxation. No distortion of lower symmetry was looked for, except any that an order of spins or orbitals brings, so the crystal may be unstable against one.", "The hull is built from a list of measured and predicted phases of these elements, in the same method. Most of those were relaxed by a learned potential and then loosely by DFT, which in a few left the potential's cell as it was.", "In our tests the cohesive energies of 22 transition metals missed by 0.4 eV per atom on average, and a compound carries its elements' errors in proportion.", "A label such as Ag1 counts that element's sites, in the structure's order.", "The formation energy is relative to bcc Li, fcc Ag and solid Br₂.", "Our list of phases has no other structure of this formula, so none was compared.", "r²SCAN+rVV10 puts Cu's and Ag's filled d levels too high, so such a compound's gap is typically 1 to 2 eV too narrow, and can close."], "structure": {"cell": {"a": 4.354, "c": 19.787}, "sites": [["Li", "1a", 0, 0, 0], ["Ag", "1a", 0, 0, 0.3428], ["Ag", "1b", "1/3", "2/3", 0.1064], ["Ag", "1b", "1/3", "2/3", 0.4291], ["Ag", "1b", "1/3", "2/3", 0.765], ["Ag", "1c", "2/3", "1/3", 0.6787], ["Br", "1a", 0, 0, 0.1422], ["Br", "1a", 0, 0, 0.4827], ["Br", "1b", "1/3", "2/3", 0.2892], ["Br", "1b", "1/3", "2/3", 0.6253], ["Br", "1b", "1/3", "2/3", 0.9684], ["Br", "1c", "2/3", "1/3", 0.8187]], "relaxed_in": "r²SCAN+rVV10", "before_relaxation": {"source": "a calculated one, made by putting other elements into a structure from the Materials Project or the Crystallography Open Database and relaxing it with the learned potential PET-OMat", "space_group": "P3m1", "cell": {"a": 4.457, "c": 22.254}, "sites": [["Li", "1a", 0, 0, 0], ["Ag", "1a", 0, 0, 0.3451], ["Ag", "1b", "1/3", "2/3", 0.0959], ["Ag", "1b", "1/3", "2/3", 0.4283], ["Ag", "1b", "1/3", "2/3", 0.7656], ["Ag", "1c", "2/3", "1/3", 0.6825], ["Br", "1a", 0, 0, 0.1259], ["Br", "1a", 0, 0, 0.4718], ["Br", "1b", "1/3", "2/3", 0.3013], ["Br", "1b", "1/3", "2/3", 0.6392], ["Br", "1b", "1/3", "2/3", 0.9718], ["Br", "1c", "2/3", "1/3", 0.8093]]}}, "values": {"formation_energy_eV_per_atom": -0.573, "energy_above_hull_meV_per_atom": 79, "cohesive_energy_eV_per_atom": 2.77, "band_gap_eV": 1.35, "gap_is_direct": true, "least_direct_gap_eV": 1.35, "density_g_per_cm3": 5.24, "volume_Å3_per_atom": 27.07, "magnetic_order": "none", "dimensions_of_bonding": 2, "is_polar": true, "nearest_neighbours_Å": {"Li–Br": 2.59, "Ag–Br": 2.61}, "neighbours": {"Li": "4 Br (3 at 2.59 and 1 at 2.81 Å) and 3 Ag at 3.28 Å [LiBr₄ tetrahedron, angles 104 to 114°]", "Ag1, Ag3, Ag4 and Ag5": "4 Br at 2.73 to 2.77 Å and 3 Ag at 3.04 Å [AgBr₄ tetrahedron, angles 106 to 113°]", "Ag2": "4 Br (3 at 2.61 and 1 at 2.73 Å) and 3 Li at 3.28 Å [AgBr₄ tetrahedron, angles 106 to 113°]", "Br1": "3 Ag at 2.61 Å and 1 Li at 2.81 Å", "Br2, Br3, Br4 and Br6": "4 Ag at 2.73 to 2.77 Å", "Br5": "3 Li at 2.59 Å and 1 Ag at 2.73 Å"}, "lowest_mixture_of_other_formulas": [{"formula": "AgBr", "space_group": "Fm-3m", "share_of_atoms": 0.833, "formation_energy_eV_per_atom": -0.436, "structure_is_from": "the Materials Project"}, {"formula": "LiBr", "space_group": "Fm-3m", "share_of_atoms": 0.167, "formation_energy_eV_per_atom": -1.736, "structure_is_from": "the Materials Project"}], "energy_above_that_mixture_meV_per_atom": 79, "lower_form_from_a_second_start": {"space_group": "P3m1", "cell": {"a": 4.307, "c": 21.519}, "sites": [["Li", "1a", 0, 0, 0], ["Ag", "1a", 0, 0, 0.3336], ["Ag", "1b", "1/3", "2/3", 0.1633], ["Ag", "1b", "1/3", "2/3", 0.5039], ["Ag", "1b", "1/3", "2/3", 0.8457], ["Ag", "1c", "2/3", "1/3", 0.6743], ["Br", "1a", 0, 0, 0.1165], ["Br", "1a", 0, 0, 0.4572], ["Br", "1b", "1/3", "2/3", 0.2869], ["Br", "1b", "1/3", "2/3", 0.6276], ["Br", "1b", "1/3", "2/3", 0.9693], ["Br", "1c", "2/3", "1/3", 0.798]]}}, "notes_on_the_results": {"notes": ["Through its 4 Br, Li shares edges with 3 Ag, and corners with 6 Li (Li–Br–Li 114°). Through their 4 Br, Ag1 and Ag3 to Ag5 each share edges with 3 Ag, and corners with 6 Ag (Ag–Br–Ag 106°). Through its 4 Br, Ag2 shares edges with 3 Li, and corners with 6 Ag (Ag–Br–Ag 113°).", "The strongest bonds, judged by their lengths, form layers, and the shortest contact between those is Ag–Br at 3.62 Å.", "Started from a learned potential's guess instead, DFT relaxes the crystal into another form, with space group P3m1 and 28.81 Å³ per atom, which is 11 meV per atom lower, and which the energy above the hull doesn't count.", "Neighbours in that form: Li has 4 Br (1 at 2.51 and 3 at 2.57 Å) [LiBr₄ tetrahedron, angles 105 to 114°]. Ag1, Ag2, Ag3, Ag4 and Ag5 have 4 Br at 2.66 to 2.69 Å [AgBr₄ tetrahedron, angles 106 to 112°]. Br1 has 1 Li at 2.51 Å and 3 Ag at 2.68 Å. Br2, Br3, Br4 and Br6 have 4 Ag at 2.66 to 2.69 Å. Br5 has 3 Li at 2.57 Å and 1 Ag at 2.66 Å.", "The other values and the later notes are of the crystal, and not of that form.", "No moments survive from a start with parallel spins.", "The band gap is direct, at Γ."]}, "run_times": {"relaxation_and_ground_state": ["r²SCAN+rVV10 single point, 3 runs (12 atoms): from 9 s (25 k-points, spin-polarised) to 29 s (36 k-points, spin-polarised) on 4 vCPUs, summing to 50 s.", "r²SCAN+rVV10 relaxation, 4 runs (12 atoms): from 5 s (25 k-points, 4 steps) to 12 s (36 k-points, 5 steps) on 16 vCPUs, summing to 38 s.", "r²SCAN+rVV10 relaxation (12 atoms, 25 k-points, 6 steps): 4 s on one H100 GPU.", "r²SCAN+rVV10 single point with band energies (12 atoms, 36 k-points, bands at 50 k-points): 11 s on 16 vCPUs (Intel Xeon).", "r²SCAN+rVV10 single point with band energies (12 atoms, 36 k-points, bands at 8 k-points): 10 s on 4 vCPUs (Intel Xeon).", "Together these used 17 vCPU-minutes and 4 s of an H100."]}}